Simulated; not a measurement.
{"formula": "MgNb2Co2", "space_group": "P4/mbm", "property": "orbital make-up of the electronic states", "method": {"name": "r²SCAN, with Löwdin's projections of the states", "program": "our DFT code", "known_error": "In our tests on 61 crystals, our DFT code and VASP agreed within 0.05 eV on a centre and 1 point on a share nine times in ten, but another choice of orbitals often changes a share by 10 to 60% of itself, and typically moves a centre by 0.1 eV, or by 0.3 for an early metal's d and 0.7 for a metal's p."}, "notes": ["Our DFT code projects the states on free atoms' orbitals, made orthogonal by Löwdin's method, and our own script averages over energy, so counts and shares are approximate.", "A shell's centre is the mean energy of the middle 80% of its filled states, over all its element's atoms, and its marks are the means around their 10% and 90% points. Its count includes its share of the bonds, so a formally empty shell has one too.", "Energies are from the Fermi level, and states are counted down to −12 eV, or −17 for Nb 4d. A shell may have gaps between its marks, so its centre is a mean and needn't be a level. Weight in a distant band can pull a mark far out, and the centre too.", "Densities of states are of both spins, and are converged to about 5%, except beside narrow peaks and in dips. Those at the Fermi level are averaged over about 0.1 eV, so beside a steep edge they take in its tail.", "The rest of the states lies in shells that aren't named, such as most elements' outer s, or in no orbital, as between the atoms. Most metals' empty p shells aren't projected on, so their neighbours' counts and shares take in part of that weight.", "The remaining notes are on the crystal's structure and ground state.", "r²SCAN puts the magnetic metals Cr, Fe and Co too low in energy beside many of their compounds, so one that has been made can seem unstable, most of all where that element is among its competing phases.", "r²SCAN can give a metal moments that are too large, or that the real one lacks, and can choose the wrong order."], "structure": {"cell": {"a": 7.107, "c": 3.007}, "sites": [["Mg", "2a", 0, 0, 0], ["Nb", "4h", 0.1657, 0.6657, 0.5], ["Co", "4g", 0.3708, 0.8708, 0]], "relaxed_in": "r²SCAN", "starting_structure": "a calculated one from the Alexandria database"}, "values": {"filled_shells": {"Nb 4d": {"electrons_per_atom": 4.6, "centre_eV": -2.5, "lower_mark_eV": -4.4, "upper_mark_eV": -0.6}, "Co 3d": {"electrons_per_atom": 7.8, "centre_eV": -2.29, "lower_mark_eV": -3.8, "upper_mark_eV": -1.0}}, "states_at_the_fermi_level_per_eV_per_atom": 0.47, "mean_states_per_eV_per_atom_in_ranges_from_the_fermi_level": {"−1.5 to 0 eV": 1.0, "−0.3 to 0 eV": 0.49, "0 to 0.3 eV": 0.63, "0 to 1.5 eV": 0.8}, "shares_at_the_fermi_level_percent": {"Nb 4d": 44, "Co 3d": 36, "the rest": 20}, "states_at_the_fermi_level_per_eV_per_atom_of_its_element": {"Nb 4d": 0.52, "Co 3d": 0.42}}, "ground_state": {"method": "r²SCAN", "program": "our DFT code", "energy_above_hull_meV_per_atom": 94, "magnetic_order": "antiferromagnetic"}, "notes_on_the_results": {"notes": ["Within 1.5 eV of the Fermi level the density of states, per eV and atom and averaged over about 0.1 eV, is highest (1.89) at −1.35 eV. Within 1.5 eV of the Fermi level it is lowest (0.47) at the Fermi level."]}, "run_times": {"this_property": ["Our DFT code, r²SCAN single point with density of states (10 atoms, 300 k-points, 2,200-point k-mesh for the density of states, spin-polarised): 62 s on 16 vCPUs (AMD EPYC)."]}}